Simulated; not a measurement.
{"formula": "K2Nb3Cl9", "space_group": "C2/m", "property": "refractive index and optical absorption", "method": {"name": "r²SCAN+rVV10 by independent particles, moved to HSE06's gap, without excitons, local fields, phonons or spin–orbit coupling", "program": "dft", "known_error": "In our tests on 54 crystals with direct gaps over 1.2 eV, it missed the refractive index measured below the gap by 3% on average, while Abbe numbers were about a quarter too high, and absorption near the edge was often only half the measured."}, "notes": ["The onsets share the error of HSE06's gap. We have no test on such crystals, and in our tests on other compounds of early transition metals HSE06 was usually wider than the measured gap, mostly an edge of absorption, by 0.4 to 1.0 eV.", "Coordinates of k are in the reciprocal axes of the conventional cell.", "The remaining notes are on the crystal's structure and ground state.", "The gap of a halide in r²SCAN+rVV10 is typically 25 to 35% too narrow, by our tests."], "values": {"refractive_index_at_long_wavelengths": 2.41, "electronic_permittivity": 5.79, "refractive_index_at_589_nm": 1.97, "refractive_index_at_589_nm_by_polarisation": {"nearly perpendicular to the ab plane": 1.9, "along b": 1.97, "at 4° from a": 2.05}, "birefringence_at_long_wavelengths": 0.015, "birefringence_at_589_nm": 0.156, "abbe_number": null, "onset_of_direct_absorption_at_1_per_μm_eV": 1.56, "onset_above_band_gap_eV": 0.03, "onset_of_direct_absorption_at_10_per_μm_eV": 1.57, "direct_absorption_at_589_nm_per_μm": 0, "efficiency_of_an_ideal_solar_cell_0.5_μm_thick_by_direct_absorption_percent": 16.8}, "structure": {"cell": {"a": 10.08, "b": 16.279, "c": 9.381, "beta": 115.42}, "sites": [["K", "8j", 0.1026, 0.1611, 0.3197], ["Nb", "4i", 0.3835, 0, 0.1364], ["Nb", "8j", 0.1375, 0.4105, 0.1433], ["Cl", "4g", 0, 0.2878, 0], ["Cl", "4i", 0.172, 0, 0.6632], ["Cl", "4i", 0.237, 0, 0.3023], ["Cl", "8j", 0.0253, 0.3937, 0.3274], ["Cl", "8j", 0.1892, 0.2026, 0.6737], ["Cl", "8j", 0.2002, 0.1068, 0.9915]], "relaxed_in": "r²SCAN+rVV10", "starting_structure": "a calculated one from the Materials Project"}, "ground_state": {"method": "r²SCAN+rVV10", "program": "dft", "energy_above_hull_meV_per_atom": 0, "magnetic_order": "none"}, "notes_on_the_results": {"notes": ["Every transition is moved up by 0.36 eV, which makes the least direct gap 1.56 eV, as in HSE06. The band gap in HSE06 is 1.53 eV, and without phonons nothing is absorbed between the two.", "The transition across r²SCAN+rVV10's least direct gap, at the zone-boundary point k = (0, 0, 0.5), is weak: its Kane energy 2|p|²/m is 0.62 eV, as a mean over polarisations. That is summed over the 2 transitions within about 0.03 eV of the lowest. The first transition at that point whose mean Kane energy is 1 eV or more lies 1.49 eV higher. But absorption is strong just above that gap, so the transition across the least direct gap doesn't describe the edge.", "The polarisations' onsets lie close together: their spread, from where one reaches 1 per μm to where all do, is 0.01 eV.", "Up to 9 eV, the mean ε₂, smoothed, has 7 peaks, of which the lowest in energy and the most prominent are 9.2 at 1.7 eV, 9.0 at 3.1 eV, 9.8 at 4.7 eV and 5.0 at 6.5 eV.", "The mean index rises by 1.5832 from 656 to 486 nm, for an Abbe number of 0.6, which doesn't count, since the crystal absorbs at or near those wavelengths.", "Sunlight (AM1.5G) offers 28.2 mA/cm² above the band gap of 1.53 eV, of which a film 500 nm thick on a mirror, with no reflection at its front, absorbs 15.0. With only the radiative loss of a perfect absorber with that gap, a film's efficiency would be 16.8%."]}, "run_times": {"this_property": ["HSE06 single point with band energies (28 atoms, 3×3×3 k-mesh, bands at 6 k-points): 40 s on 32 vCPUs (AMD EPYC).", "r²SCAN+rVV10 single point with independent-particle optics, 2 runs (28 atoms, 3×3×3 k-mesh): 31 s (1 k-point for the optics, 72 empty bands) and 5.8 min (157 empty bands) on 16 vCPUs (AMD EPYC).", "Together these used 2.0 vCPU-hours."]}}